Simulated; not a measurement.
{"formula": "Ag4SeS", "space_group": "P4mm", "property": "relaxed structure and formation energy", "method": {"name": "r²SCAN", "program": "dft", "known_error": "On layered and molecular crystals in our tests, it missed measured formation enthalpies by 0.09 eV per atom on average, and without dispersion forces made volumes 4% too large. Its competing phases and elements may have used any of our builds. Put on one zero, their energies agreed within 0.13 meV per atom in nine of ten, but about one magnetic run in fifty ended in another state."}, "notes": ["The hull is built from a list of measured and predicted phases of these elements, in the same method. Most of those were relaxed by a learned potential and then loosely by DFT, which in a few left the potential's cell as it was.", "In our tests the cohesive energies of 22 transition metals missed by 0.4 eV per atom on average, and a compound carries its elements' errors in proportion.", "The formation energy is relative to fcc Ag, trigonal Se and orthorhombic S₈.", "r²SCAN puts Cu's and Ag's filled d levels too high, so such a compound's gap is typically 0.6 to 1.1 eV too narrow, and can close."], "structure": {"cell": {"a": 5.831, "c": 4.154}, "sites": [["Ag", "4d", 0.2517, 0.2517, 0], ["Se", "1a", 0, 0, 0.3566], ["S", "1b", 0.5, 0.5, 0.678]], "relaxed_in": "r²SCAN", "before_relaxation": {"source": "a calculated one from the Open Quantum Materials Database", "space_group": "P1", "cell": {"a": 4.396, "b": 5.908, "c": 5.92, "alpha": 89.76, "beta": 88.18, "gamma": 77}, "sites": [["Ag", "1a", 0, 0, 0], ["Ag", "1a", 0.0269, 0.0333, 0.4972], ["Ag", "1a", 0.0634, 0.5278, 0.5684], ["Ag", "1a", 0.919, 0.5193, 0.0819], ["Se", "1a", 0.6722, 0.3179, 0.7657], ["S", "1a", 0.3037, 0.7175, 0.2547]]}}, "values": {"formation_energy_eV_per_atom": -0.112, "energy_above_hull_meV_per_atom": 16, "cohesive_energy_eV_per_atom": 2.94, "band_gap_eV": 0.79, "gap_is_direct": false, "least_direct_gap_eV": 1.86, "density_g_per_cm3": 6.38, "volume_Å3_per_atom": 23.54, "magnetic_order": "none", "dimensions_of_bonding": 2, "is_polar": true, "nearest_neighbours_Å": {"Ag–S": 2.45, "Ag–Se": 2.55}, "neighbours": {"Ag": "1 S at 2.45 Å, 2 Se at 2.55 and 3.38 Å and 4 Ag (2 at 2.90 and 2 at 2.94 Å) [1 more S at 3.48 Å]", "Se": "8 Ag (4 at 2.55 and 4 at 3.38 Å)", "S": "4 Ag at 2.45 Å"}, "lowest_mixture_of_other_formulas": [{"formula": "Ag2S", "space_group": "Cmcm", "share_of_atoms": 0.5, "formation_energy_eV_per_atom": -0.125, "structure_is_from": "the Materials Project"}, {"formula": "Ag2Se", "space_group": "P2_12_12_1", "share_of_atoms": 0.5, "formation_energy_eV_per_atom": -0.132, "structure_is_from": "the Materials Project"}], "energy_above_that_mixture_meV_per_atom": 16}, "measured": ["Measured on Ag4SeS (aguilarite, P21/c): density 7.586 g/cm³ (specific gravity of mineral).", "Measured on Ag4SSe (aguilarite, P21/c): density 7.6 g/cm³.", "Measured on Ag4SeS (aguilarite, P21/c): density 7.59 g/cm³."], "notes_on_the_results": {"notes": ["DFT reaches this structure both by itself and after a learned potential has taken the relaxation's first steps. No distortion of lower symmetry was looked for, except any that an order of spins or orbitals brings, so the crystal may be unstable against one.", "The crystal's relaxation began in space group P1 with 6 atoms in the primitive cell, and ended within 0.03 Å of the higher symmetry of space group P4mm.", "Through its 2 Se and 1 S, Ag shares edges with 3 Ag, and corners with 11 Ag (Ag–S/Se–Ag 73 to 163°).", "The strongest bonds, judged by their lengths, form layers, and the shortest contact between those is Ag–Se at 3.38 Å. The longer bonds between the layers would make it count as three-dimensional if all were about 0.1 Å shorter, so calling it layered says little about how firmly the layers hold.", "No other structure of this formula was found to lie lower.", "No moments survive from a start with parallel spins.", "The band gap is indirect, from Z to Γ. The least direct gap lies at Γ."]}, "run_times": {"relaxation_and_ground_state": ["The learned potential PET-MAD, first guess at the structure, which DFT may not use (6 atoms): 16 s on 4 vCPUs (AMD EPYC).", "r²SCAN single point, 4 runs (6 atoms): from 17 s (64 k-points, spin-polarised) to 42 s (320 k-points) on 4 vCPUs (AMD EPYC), summing to 2.0 min.", "r²SCAN relaxation, 3 runs (6 atoms): from 16 s (128 k-points, 4 steps) to 19 s (144 k-points, 8 steps) on 16 vCPUs (AMD EPYC), summing to 51 s.", "r²SCAN relaxation, 3 runs (6 atoms): from 15 s (64 k-points, 2 steps) to 27 s (40 k-points, 9 steps) on 4 vCPUs (AMD EPYC), summing to 66 s.", "r²SCAN single point with band energies (6 atoms, 160 k-points, bands at 442 k-points): 17 s on 16 vCPUs (AMD EPYC).", "r²SCAN single point with band energies (6 atoms, 160 k-points, bands at 29 k-points): 26 s on 4 vCPUs (AMD EPYC).", "Together these used 33 vCPU-minutes."]}}